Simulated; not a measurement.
{"formula": "Ba2InTiS5", "space_group": "Cmc2_1", "property": "band gap", "method": {"name": "HSE06, without phonons or spin–orbit coupling", "program": "dft", "known_error": "In our tests on 44 magnetic insulators of 3d metals, HSE06 missed the measured gap, mostly an edge of absorption, by 0.7 eV on average, and was usually too wide."}, "notes": ["HSE06's band edges were sought on its k-mesh, at points where the ground state's bands lie at or near their edges, and where its own levels pointed to a narrower gap. So a place that symmetry doesn't fix is usually taken from those bands, and is only rough.", "HSE06 can hold up moments and open a false gap in a compound that is really a metal, as many with one d electron or a mixed valence are.", "HSE06 with spin–orbit coupling isn't set up here for magnets.", "Spin–orbit coupling, which is left out, may change this gap.", "Coordinates of k are in the reciprocal axes of the conventional cell.", "The remaining notes are on the crystal's structure and ground state.", "r²SCAN+rVV10 can choose the wrong magnetic order, or give one to a crystal that really has none."], "values": {"band_gap_eV": 2.26, "gap_type": "indirect", "valence_top_at": "near k = (0.2, 0.5, 0.5)", "conduction_bottom_at": "Γ", "least_direct_gap_eV": 2.41, "least_direct_gap_at": "Γ", "band_gap_with_spin_orbit_eV": null, "sizes_of_the_largest_moments_within_atomic_spheres_μB": {"Ti": 0.8}}, "structure": {"cell": {"a": 4.032, "b": 17.67, "c": 12.64}, "sites": [["Ba", "4a", 0, 0.1189, 0], ["Ba", "4a", 0, 0.1391, 0.3855], ["In", "4a", 0, 0.4459, 0.2423], ["Ti", "4a", 0, 0.2164, 0.6698], ["S", "4a", 0, 0.0561, 0.631], ["S", "4a", 0, 0.2901, 0.0493], ["S", "4a", 0, 0.31, 0.3066], ["S", "4a", 0, 0.3477, 0.6873], ["S", "4a", 0, 0.4948, 0.9129]], "relaxed_in": "r²SCAN+rVV10", "starting_structure": "a calculated one from the Alexandria database"}, "ground_state": {"method": "r²SCAN+rVV10", "program": "dft", "energy_above_hull_meV_per_atom": 50, "band_gap_eV": 0.83, "magnetic_order": "antiferromagnetic"}, "run_times": {"this_property": ["HSE06 single point with band energies (18 atoms, 20 k-points, bands at 6 k-points, spin-polarised): 72 s on 16 vCPUs (AMD EPYC)."]}}